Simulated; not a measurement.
{"formula": "Mn3CP", "space_group": "Cmcm", "property": "magnetic ground state among collinear orders", "method": {"name": "r²SCAN", "program": "dft", "known_error": "On metals of V to Ni other than oxides and halides in our tests, it told rightly whether a magnet has a net moment or is an antiferromagnet in 82 of 96, made strong magnets' net moments 14% too large on average, and gave moments to 13 of 22 that have no magnetic order. Its competing phases and elements may have used any of our builds. Put on one zero, their energies agreed within 0.13 meV per atom in nine of ten, but about one magnetic run in fifty ended in another state."}, "notes": ["The moments are spins alone, and a site's is that within a sphere whose radius is about 0.4 of its atom's shortest bond.", "A label such as Mn1 counts that element's sites, in the structure's order.", "Plain r²SCAN's moments in the antiferromagnetic metals that we tested were about right where the measured ones are large, but 1 to 2 μB too high where those are about 2 μB or less. Plain r²SCAN also gives moments, small or large, to many metals that have no magnetic order."], "caution": "Some of these results are doubtful; see the notes after them.", "structure": {"cell": {"a": 3.062, "b": 9.902, "c": 7.249}, "sites": [["Mn", "4c", 0, 0.0635, 0.25], ["Mn", "8f", 0, 0.3696, 0.0574], ["C", "4a", 0, 0, 0], ["P", "4c", 0, 0.7409, 0.25]], "relaxed_in": "r²SCAN", "starting_structure": "a calculated one from the Alexandria database"}, "values": {"magnetic_order": "antiferromagnetic", "kind_of_order_is_decided_in_this_method": true, "net_moment_μB_per_formula_unit": 0.0, "site_moments_μB": {"Mn1": [2.08, -2.08], "Mn2": [2.58, -2.58], "P": [0.05, -0.05]}, "list_of_orders": [{"order": "spins opposed in half of the Mn1–Mn2 pairs at 2.77 Å, half of the Mn2–Mn2 pairs at 2.78 Å and 1/3 at 2.82 Å", "energy_meV_per_magnetic_atom": -0.4}, {"order": "parallel spins", "energy_meV_per_magnetic_atom": 0}, {"order": "the ground state's order (spins opposed in all of the Mn1–Mn2 pairs at 2.77 Å, all of the Mn2–Mn2 pairs at 2.78 Å and 2/3 at 2.82 Å)", "energy_meV_per_magnetic_atom": 1.3}]}, "ground_state": {"method": "r²SCAN", "program": "dft", "energy_above_hull_meV_per_atom": 48}, "notes_on_the_results": {"notes": ["By their coarse meshes of k-points, the list's energies can be several meV off.", "Spins are opposed in all of the Mn2–Mn2 pairs at 2.71 Å and in all of the Mn1–Mn2 pairs at 2.78 Å.", "This is the lowest state found from 30 collinear starts. The list's distances and energies, per Mn, are from rougher runs with fewer k-points, on the structure relaxed from parallel spins. With the two compared states relaxed and with the full k-points, this state lies 18.3 meV per Mn below parallel spins. The order that is lowest in the list ends 3.9 meV per Mn above this one. The list leaves out further states, from +16.8 up.", "This order ends lower than in the list, after a relaxation that strains the crystal by up to 1.4% and shifts atoms by up to 0.06 Å."]}}